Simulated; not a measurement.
{"material": "Pbcn Mo₂C(101) on P6₃/mmc Ho(0001)", "family": "joints between two conductors", "design": {"substrate": "Ho", "film": "Mo2C", "fit": 1}, "method": "One abrupt interface between two stoichiometric slabs in vacuum, at 0 K, with the film strained to the substrate. Indices are on the axes of each space group's standard setting. Each crystal was relaxed beforehand in r²SCAN+rVV10 in VASP. The learned potential PET-MAD ranked its faces and endings, and with D3 chose the arrangement, and but for magnetic metals and some other magnets set the film's thinning and inner displacements and each slab's far face, which DFT holds as they are. r²SCAN+rVV10 in our DFT code (PAW, 480 eV, dipole correction) relaxed up to 6 Å on each side of the interface, and the same atoms of each slab alone, for up to three pairs of endings. The values are those of the pair with the highest work of separation less the cost of its two cuts, which is the potential's less what the bare slabs gain in DFT.", "check_against_measurements": {"summary": "The works were compared with published values for 30 pairs. The 6 pairs of solid elements, whose values rest on estimated surface energies, were 0.27 J/m² off (root mean square), but the 24 of a metal on a carbide, nitride or boride, mostly measured as liquid drops and then raised by 28% (the median by which the solid metals' calculated surface energies exceed their liquids' measured surface tensions), were 1.3 J/m² too high on average, and their differences hardly beat predicting none (1.15 against 1.26 J/m²). The work functions of 41 faces, nearly all of elements, were 0.31 eV off, and 0.11 eV too low on average. Works between other compounds, and the distance, are unchecked. About a fifth of the library was added after this comparison: most of its magnets, ordered alloys and semimetals, every crystal of over 24 atoms, and those with Pr, Nd or a noble gas.", "properties": {"work of separation": {"bar": "missed, with an error in a change of 1.18 J/m², against a bar of 0.45 and 1.44 for predicting no change", "least_change_taken_as_resolved": "1.45 J/m²"}, "contact potential": {"bar": "missed, with an error in a change of 0.41 eV, against a bar of 0.30 and 0.82 for predicting no change", "least_change_taken_as_resolved": "0.45 eV"}}}, "known_limit": "Where our DFT code holds a lanthanide's 4f shell in the core, it uses pslibrary's PAW files with an added f projector. That projector was set by agreement with VASP, so a repeat in VASP isn't wholly independent.", "warnings": ["The 4f electrons of Ho are held in the core, as for a trivalent atom, by pslibrary's PAW files with an added f projector that was set by agreement with VASP.", "Nothing tests how far the two crystals would react in time, or whether this interface could be grown. Other faces, endings or oxygen contents can give very different values."], "substrate": {"formula": "Ho", "space_group": "P6_3/mmc", "lattice_lengths_A": [3.595, 3.595, 5.544], "face": "(0001)", "cells_in_the_ending": 1, "outer_planes_before_relaxing": "Ho, Ho at 2.8 Å", "bare_work_function_eV": 3.36}, "film": {"formula": "Mo2C", "space_group": "Pbcn", "lattice_lengths_A": [4.721, 6.046, 5.207], "face": "(101)", "cells_in_the_ending": 1, "outer_planes_before_relaxing": "Mo₂C₂, Mo₂ at 0.6 Å, Mo₂C₂ at 1.9 Å, Mo₂ at 2.3 Å", "on_the_relaxed_bare_face": "each element's outermost atom lies at a depth of 0.0 Å for C and 0.2 Å for Mo", "note": "The lattice lengths are the unstrained crystal's, and the bare levels the strained film's.", "bare_work_function_eV": 4.28}, "fit": "1 cell of Mo₂C(101) on 4 of Ho(0001), with [010] along [1-100], in 44.8 Å² and 62 atoms; the film is strained by +3.0% and +2.3% in the plane and −2.0% along its normal", "values": {"work_of_separation_J_per_m2": 3.99, "shortest_distance_across_A": 2.38, "contact_potential_eV": 0.92}, "standard_errors": {"work_of_separation_J_per_m2": 0.02, "contact_potential_eV": 0.13, "shortest_distance_across_A": 0.02}, "definitions": {"work_of_separation_J_per_m2": "The energy to part the interface into two relaxed slabs, with the film still strained.", "shortest_distance_across_A": "The shortest distance between an atom of the substrate and one of the film.", "contact_potential_eV": "The film's work function less the substrate's, on the bare faces that join.", "standard_errors": "Rough allowances for tied endings, a field in a slab, charge in r²SCAN's bands or a semimetal's gap on the k-mesh. They aren't statistical, and leave out the method's own error."}, "search": ["the learned potential PET-MAD, with D3's dispersion, relaxed 48 placings of 3 pairs of endings, and has a work of separation of 3.94 J/m² for this one", "Ho ends, before relaxing and in one cell of its face, in Ho, Ho at 2.8 Å", "Mo₂C ends, before relaxing and in one cell of its face, in Mo₂C₂, Mo₂ at 0.6 Å, Mo₂C₂ at 1.9 Å, Mo₂ at 2.3 Å", "the potential has no spin, and was given Y in place of Ho"], "other_endings": ["in the same DFT with Mo₂C ending in Mo, Mo₂C₂ at 1.3 Å, Mo₂ at 1.7 Å, Mo₂C₂ at 3.1 Å (the cut goes through a plane of Mo₂C₂, and leaves it partly filled, with Mo), which ranks 0.05 J/m² behind: contact potential +0.67 eV and work of separation 4.03 J/m², with a bare work function of 4.03 eV for Mo₂C and C–Ho nearest across (its joined cell's furthest atom, of Ho, moved 0.70 Å)", "in the same DFT with Mo₂C ending in MoC₂, Mo₂ at 0.5 Å, Mo₂C₂ at 1.9 Å, Mo₂ at 2.3 Å (the cut goes through a plane of Mo₂C₂, and leaves it partly filled, with MoC₂), which ranks 0.11 J/m² behind: contact potential +1.10 eV and work of separation 4.00 J/m², with a bare work function of 4.46 eV for Mo₂C and C–Ho nearest across (its joined cell's furthest atom, of Ho, moved 1.57 Å; less sure, for a rearranged joined cell)", "another pair of endings ties with the first, in this ranking or in the potential's alone, so its values could have come first"], "bonding": "shortest distance across 2.38 Å (C–Ho, the film's atom first); contacts within 1.17 times their covalent radii and 0.7 Å of both atoms' shortest: C–Ho 6.7 per nm² at 2.38–2.43 Å, Mo–Ho 8.9 per nm² at 2.85–3.00 Å", "structure": {"cell_A": [[0.0, 6.226, 0.0], [-7.189, 0.0, 0.0], [0.0, 0.0, 38.4]], "symbols": "Ho Ho Ho Ho Ho Ho Ho Ho Ho Ho Ho Ho Ho Ho Ho Ho Ho Ho Ho Ho Mo Mo C C Mo Mo Mo Mo C C Mo Mo Mo Mo C C Mo Mo Mo Mo C C Mo Mo Mo Mo C C Mo Mo Mo Mo C C Mo Mo Mo Mo C C Mo Mo", "substrate_atoms": 20, "positions_from_the_learned_potential_A": [[-1.8, 1.02, 7.12], [-3.59, 2.07, 9.87], [-1.8, 1.04, 12.75], [-3.69, 2.08, 15.55], [-2.07, 0.89, 18.42], [-3.59, 4.14, 7.12], [-5.39, 5.19, 9.87], [-3.59, 4.15, 12.75], [-5.34, 5.23, 15.71], [-3.02, 3.97, 18.49], [-5.39, 1.02, 7.12], [-7.19, 2.07, 9.87], [-5.39, 1.04, 12.75], [-0.05, 2.12, 15.64], [-5.79, 0.99, 18.81], [-7.19, 4.14, 7.12], [-1.8, 5.19, 9.87], [0.0, 4.15, 12.75], [-1.7, 5.15, 15.53], [-6.66, 4.11, 19.01], [-6.04, 5.63, 31.17], [-5.79, 2.45, 31.02], [-0.15, 1.01, 31.28], [-3.74, 2.47, 30.97], [-1.68, 2.32, 30.64], [-1.43, 5.72, 30.52], [-3.8, 0.81, 29.67], [-3.82, 3.98, 29.55], [-5.32, 5.53, 29.33], [-1.72, 3.97, 29.35], [-6.78, 3.92, 29.12], [-6.79, 0.91, 29.04], [-1.92, 5.56, 27.91], [-1.85, 2.41, 27.88], [-3.37, 0.89, 27.64], [-6.94, 2.46, 27.58], [-4.81, 2.46, 27.35], [-4.8, 5.56, 27.32], [-7.1, 0.87, 26.2], [-7.08, 3.98, 26.16], [-1.37, 5.55, 25.91], [-4.97, 3.98, 25.9], [-2.86, 4.0, 25.65], [-2.84, 0.87, 25.61], [-5.13, 5.58, 24.5], [-5.11, 2.46, 24.44], [-6.59, 0.9, 24.17], [-2.99, 2.46, 24.21], [-0.88, 2.45, 23.95], [-0.86, 5.57, 23.9], [-3.12, 0.84, 22.83], [-3.13, 3.96, 22.72], [-4.65, 5.53, 22.5], [-1.02, 3.99, 22.46], [-6.09, 3.96, 22.23], [-6.17, 0.82, 22.12], [-1.23, 5.64, 21.15], [-1.1, 2.38, 21.11], [-2.65, 0.94, 20.76], [-6.23, 2.45, 20.75], [-4.15, 2.43, 20.75], [-4.03, 5.58, 20.59]], "relaxed_positions_A": [[-1.8, 1.02, 7.12], [-3.59, 2.07, 9.87], [-1.8, 1.04, 12.75], [-3.67, 2.04, 15.45], [-2.08, 0.87, 18.26], [-3.59, 4.14, 7.12], [-5.39, 5.19, 9.87], [-3.59, 4.15, 12.75], [-5.29, 5.21, 15.7], [-3.06, 3.97, 18.32], [-5.39, 1.02, 7.12], [-7.19, 2.07, 9.87], [-5.39, 1.04, 12.75], [-0.06, 2.1, 15.57], [-5.85, 1.04, 18.63], [-7.19, 4.14, 7.12], [-1.8, 5.19, 9.87], [0.0, 4.15, 12.75], [-1.69, 5.13, 15.43], [-6.73, 4.16, 18.88], [-6.07, 5.63, 31.01], [-5.82, 2.44, 30.87], [-0.18, 1.01, 31.13], [-3.77, 2.47, 30.82], [-1.71, 2.31, 30.48], [-1.46, 5.71, 30.36], [-3.83, 0.81, 29.51], [-3.85, 3.98, 29.39], [-5.35, 5.52, 29.17], [-1.75, 3.97, 29.19], [-6.82, 3.92, 28.96], [-6.82, 0.91, 28.88], [-1.95, 5.56, 27.75], [-1.88, 2.41, 27.72], [-3.4, 0.88, 27.48], [-6.97, 2.46, 27.42], [-4.84, 2.46, 27.19], [-4.83, 5.56, 27.16], [-7.13, 0.87, 26.04], [-7.11, 3.98, 26.0], [-1.4, 5.55, 25.75], [-5.0, 3.98, 25.75], [-2.89, 4.0, 25.49], [-2.87, 0.87, 25.45], [-5.14, 5.61, 24.34], [-5.14, 2.44, 24.31], [-6.62, 0.89, 23.99], [-3.01, 2.47, 24.05], [-0.9, 2.45, 23.77], [-0.9, 5.58, 23.71], [-3.16, 0.86, 22.65], [-3.15, 3.96, 22.55], [-4.66, 5.53, 22.33], [-1.05, 3.97, 22.3], [-6.12, 3.94, 22.08], [-6.18, 0.82, 21.94], [-1.25, 5.65, 21.0], [-1.13, 2.4, 20.91], [-2.67, 0.94, 20.58], [-6.26, 2.49, 20.54], [-4.16, 2.44, 20.57], [-4.08, 5.61, 20.41]], "largest_force_eV_per_A": 0.032}, "run_times": ["structure search with the learned potential PET-MAD and D3 (62 atoms): 130 s on 16 vCPUs (AMD EPYC).", "r²SCAN+rVV10 relaxation of a slab in our DFT code, 7 runs (20 to 62 atoms): 73 to 393 s each on 16 vCPUs (Intel Xeon).", "r²SCAN+rVV10 single point of a slab in our DFT code, 7 runs (20 to 62 atoms): 58 to 374 s each on 16 vCPUs (Intel Xeon)."]}